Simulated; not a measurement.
{"formula": "TiFeCuSn", "space_group": "F-43m", "property": "optical response and colour of a metal", "method": {"name": "r²SCAN", "program": "dft", "known_error": "In our tests on 21 metals, its reflectance near 633 nm missed the measured one by 4 percentage points in the median, but by 19 to 28 in copper, TiN and AuAl₂, and in an earlier test by 38 in VN."}, "notes": ["The spectrum is that of independent particles, without local fields or spin–orbit coupling. The free electrons' damping isn't calculated, but taken as 0.1 eV. The transitions between bands are smeared by 0.1 eV, and their lifetimes, which would smooth peaks and dips, are left out.", "A reflectance is a flat surface's at normal incidence, and the colour is that of its mirror reflection in daylight. They and ε are means over polarisations. The film is free-standing and has that mean ε, and the sunlight is AM1.5G. The sphere is far smaller than the wavelength, and a value for a range is a mean over photon energy. The dip is the lowest clear local minimum from 390 to 750 nm, and its place is only rough.", "The lowest plasmon is taken as the first energy at which ε₁ rises through zero with an ε₂ under 2, or under 5 if that zero is sharp. The strongest peak of energy loss can lie far higher. Over 8 eV ε₁ often grazes zero, so the plasmon can be many eV wide, and another zero could have counted. Its energy hasn't been tested against measurement.", "The remaining notes are on the crystal's structure and ground state.", "r²SCAN puts the magnetic metals Cr, Fe and Co too low in energy beside many of their compounds, so one that has been made can seem unstable, most of all where that element is among its competing phases.", "A non-collinear magnetic order, of which none was calculated, may be lower.", "r²SCAN can give a metal moments that are too large, or that the real one lacks, and can choose the wrong order."], "caution": "Some of these results are doubtful; see the notes after them.", "structure": {"cell": {"a": 6.185}, "sites": [["Ti", "4a", 0, 0, 0], ["Fe", "4c", 0.25, 0.25, 0.25], ["Cu", "4d", 0.75, 0.75, 0.75], ["Sn", "4b", 0.5, 0.5, 0.5]], "relaxed_in": "r²SCAN", "starting_structure": "a calculated one from the Open Quantum Materials Database"}, "values": {"unscreened_plasma_energy_of_free_electrons_eV": 3.64, "lowest_plasmon_eV": 15.58, "interband_onset_eV": null, "reflectance_percent": {"450 nm": 46, "550 nm": 45, "633 nm": 44, "650 nm": 44}, "permittivity_at_633_nm": {"ε1": 8.2, "ε2": 15}, "dip_in_reflectance": {"wavelength_nm": 610, "reflectance_percent": 44}, "interband_ε2": {"0.5 eV": 42, "0.75 eV": 31, "1 eV": 27, "1.25 eV": 20, "1.5 eV": 16, "2 eV": 15, "3 eV": 17, "5 eV": 11}, "colour_CIELAB": {"L*": 73, "a*": -1, "b*": -2, "C*": 2}, "sunlight_absorbed_by_an_opaque_piece_percent": 50, "daylight_through_a_10_nm_film_percent": 26, "width_of_hyperbolic_range_eV": null, "absorption_of_a_small_sphere_in_water_um2_per_um3": {"400 to 700 nm": 11, "700 to 1350 nm": 6.5}, "mean_interband_ε2_from_800_to_2500_nm": 25}, "ground_state": {"method": "r²SCAN", "program": "dft", "energy_above_hull_meV_per_atom": 63, "magnetic_order": "antiferromagnetic"}, "notes_on_the_results": {"notes": ["The mean ε₁ first rises through zero at 0.69 eV, but with an ε₂ of 31 that is too damped to count as a plasmon. The lowest zero that is sharp, or has little loss, is the plasmon at 15.58 eV.", "Up to 8 eV, the mean ε₂ of the transitions between bands has local peaks of 44 at 0.5 eV and 19 at 2.5 eV. It is already over 1 at 0.3 eV, the lowest energy that is looked at, so no onset is given. A clear window, in which it stays under 1 just above the plasmon, is looked for only where the plasmon lies under 5 eV.", "At 633 nm, depending on the polarisation, the reflectance runs from 43 to 46%, a contrast of 3 points.", "The absorption of a small sphere of it in water has no strong, clear peak between 0.5 and 5 eV, but rises to 48 μm² per μm³ by 5 eV. The sphere's plasmon needs ε₁ near −3.5 and a small ε₂.", "From 0.58 eV to 1.13 eV, ε₁ is negative for one polarisation and positive for another, and that is the widest of several such stretches. But to count as hyperbolic it has to be larger in size than ε₂ in both, and no such range is 0.05 eV wide. Within that stretch it comes nearest at 0.63 eV, where ε is −17 + 38i along a and 9.5 + 19i along c.", "r²SCAN puts the filled d bands of Cu too high, so any transitions from them begin too low, in a true metal by some tenths of an eV. These are the figures of the magnetic order that is given, and can change much with that order. The plasma energy and colour can be far off if the moments are false. Its magnetic order, with its orbitals, has less symmetry than the structure, and so adds to any difference between polarisations. Domains, or warmth, would average that part out.", "The order of its spins splits polarisations that the structure makes alike, so its contrast between polarisations and any hyperbolic range may owe something to that order, and aren't given as values."]}, "run_times": {"this_property": ["r²SCAN single point with independent-particle optics (8 atoms, 2,048 k-points, 119 bands, k·p interpolation between the k-points, spin-polarised): 2.9 min on 16 vCPUs (Intel Xeon)."]}}